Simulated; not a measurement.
{"title": "A matched pair for the selective deposition of HfO₂: HfCl₄, with Et₂S as the inhibitor, on W(110) and on SiO₂", "precursor": "HfCl₄ [hafnium tetrachloride]", "inhibitor": "Et₂S [diethyl sulfide]", "co-reactant": "H₂O [water]", "series": ["Selective deposition: HfCl₄ [hafnium tetrachloride], after each inhibitor, on two surfaces. The first is bare W(110), and the second is amorphous SiO₂ with 4.1 OH per nm²"], "method": "Plane-wave PAW DFT, on periodic slabs. Learned potentials quenched any glass and proposed the poses and paths, and r²SCAN+rVV10 refined the lowest, so it gives the structures, bond lengths and charges. The other functionals' energies are single points on those structures, with hybrids only where the slab has a gap. A lower pose or path may exist, and only a few sorts of first reaction were searched. On a layer those were up to three sorts at what is left of the surface, and one attack on the inhibitor.", "known_errors": "Such calculations failed our test of whether they predict a measured selectivity. A kinetic rule, which we fixed beforehand, turned their energies into a call of growth on one surface, on the other, or with no selectivity. It was right for 22 of 50 published cases (44%), where always saying “no selectivity” is right for 25. Of the 25 selective cases it got 6 and had 3 backwards, and it called 9 of the other 25 selective. Where all the functionals agreed it was right for 19 of 38. On 24 further cases it got 11, as does that same guess. This tests the slabs, the energies and that rule together, and says nothing of any one energy's accuracy. The simpler comparisons of rates that are given here weren't tested themselves, and neither they nor the methods' agreement should be read as a forecast of whether or where a film grows. Each surface is one small, ideal patch, which is taken to stay as it is. A rate is that of the most reactive site that was found, however scarce, so a face with few such sites can seem as reactive as one with many. Steps, grain boundaries, dirt, later reactions, the precursor's decomposition in the gas and the growth of nuclei are left out, so a ratio of first steps' rates isn't a film's selectivity. This method's transition states missed our check against measurements: r²SCAN+rVV10 put 18 of 19, mostly of small molecules on silicon and metals, lower against the gas than experiments do, and was off by 0.38 eV on average (76% of their mean size, or 3.7 decades in a rate at 250 °C), and rev-vdW-DF2 by 0.30 eV (59%). A second check judged r²SCAN+rVV10's mean errors by pass marks that we fixed beforehand. Its measurements are mostly of small molecules, and its desorptions mostly of weakly bound ones, near 200 K. The 55 free-energy barriers to desorption from metals were 22% off, mostly too high, which passes, but is no better than guessing one value for all (rev-vdW-DF2 was 30% off, mostly too low, and misses). Without Au and Ag r²SCAN+rVV10's error is 32%, which would miss. The 31 on bare oxides and graphite were 18% off, which passes (rev-vdW-DF2 was 29% off, and misses). The 20 prefactors of desorption were 1.5 decades off, mostly too high, which only just passes, but is no better than guessing one value for all. The 16 free-energy barriers to a first reaction on metals were 26% off, mostly too low, which misses (rev-vdW-DF2 was 26% off, mostly too low, and misses). The 14 free-energy barriers to a layer's decomposition on metals were 51% off, mostly too high, which misses, and is no better than guessing one value for all (rev-vdW-DF2 was 50% off, and misses). The worst was four times too high, in a perfect layer that left its fragments no free site, and 3 more layers gave no value. The 10 chances that a precursor reacts at a collision were 4.2 decades off, too high in 8, which misses, and is no better than guessing one value for all (rev-vdW-DF2 was 4.0 decades off, too high in 8, and misses). About half of those references are our estimates from the dose that saturates a face, whereas the calculation is for its best site. The 12 chances that H₂ or CH₄ reacts at a collision with a metal were 1.6 decades off, too high in 12, which passes (rev-vdW-DF2 was 1.0 decades off, too high in 10, and passes). The 43 full layers' densities were 27% off, which misses. On metals the outcome was right for 42 of 43 molecules that react on heating, and 18 of 27 that leave whole, which misses. Another 5 of its slowest cases hadn't ended. No rate was checked for a precursor of Mo, Ru or Hf, on a native oxide, or for any precursor on a layer. The SiO₂ slab isn't in its lowest form. The values here count from the slab as it was prepared, unless they say otherwise.", "definitions": "Energies are electronic ones, in eV, with no zero-point term. A binding energy, a top and a reaction energy count from the surface and the molecule apart, and are negative where they lie lower. A reaction's top is its highest saddle, or what stands in for one, and its products may lie higher still. Its barrier is that top above the whole molecule's bound state, as it's given. No barrier was searched between that state and the gas or a path's start, so the desorption barrier is taken as the binding's size. A reaction's values are those of the site where its path was followed, and its product may lie lower at another. A table of the fastest reaction's rates takes each method's own fastest at each temperature. But on a layer each reaction's way in from the gas was followed too, and gives the top where it's the harder step. A layer's loss counts from the intact layer, with any co-reactant apart. It's that of one of the better-held molecules, so a weaker one may go sooner, and the last ones later. A method that has no value for it is given r²SCAN+rVV10's in the fates. Those and the uptakes are a freshly dosed layer's, before any co-reactant. A star marks what is bound to the surface, and ·H a molecule or ligand that has taken up a hydrogen.", "rates": {"about": "Rates are by transition-state theory, from each named method's energies on r²SCAN+rVV10's structures, with a value for each temperature. The spread is the range of the methods' logarithms. rev-vdW-DF2 and optB88-vdW are close kin, so their agreement shows little. Gases are ideal, with their translation, rigid rotation, symmetry number and spin. Calculated vibrations are r²SCAN+rVV10's harmonic ones, of the whole molecule and of the surface's light atoms that it engages. A small imaginary one counts as real, and any under 50 cm⁻¹ is raised to that. Vibrations from the clean face are r²SCAN+rVV10's harmonic ones for the same sort of state without the inhibitor, so they leave out any entropy that crowding takes. Estimated vibrations come from a rule of ours, which turns a gas's rigid motions into soft vibrations and is fitted to calculated ones, so their prefactors are only typical ones. On 919 calculated states, most of them outside that fit, it misses the free energy's thermal part by 12% on average (about 13-fold in a rate at 280 °C), and by far more with bulky ligands, so it's shifted to match a like calculated state where there is one. Every site is taken to cover 0.2 nm², to match the calculated one, to ignore its neighbours and to trap each molecule that strikes it while it's empty. Desorption follows from that by detailed balance. “At once” marks a constant over kT/h, about 10¹³ s⁻¹, where this theory fails and no spread is given. A reaction's rate is how fast an unreacted site is converted for good, if that were its only reaction. A product can fall back until its by-product leaves, or until a further step uses it up, which is assumed to take a second. Only the time that a site spends unreacted is counted, so a rate can exceed that step's. A layer's group that leaves as a molecule counts as lost only once it's in the gas. An H atom that splits off an arriving molecule on a metal is assumed not to return. The rate includes the wait for a molecule, so it can't exceed the collisions, and methods that all reach that limit may still differ on the barrier. Tunnelling, other conformers and a weakly bound molecule's free gliding are left out, so the spread isn't the whole error. These are single steps on an ideal face, and not rates of growth.", "celsius": [150, 250, 350], "pressures_Pa": {"precursor": 10, "inhibitor": 100, "co-reactant": 100}}, "surfaces": {"W(110)": {"is": "bare W(110)", "work_function_eV": {"r²SCAN+rVV10": 4.99}}, "SiO₂": {"is": "amorphous SiO₂ with 4.1 OH per nm²", "note": "This is one patch of 1.5 nm² of one glass, whose sites differ from each other and from other patches'. It has strained small rings, and hollows about 5 Å deep.", "slab's_band_edges_from_the_vacuum_eV": {"r²SCAN+rVV10": {"highest_filled": -8.15, "lowest_empty": -1.93}, "HSE06-D3(BJ)": {"highest_filled": -9.09, "lowest_empty": -1.75}}}}, "precursor_on_the_clean_surfaces": {"W(110)": {"cell": "1.13 nm², 64 atoms before the gas, 3×3 k-points and 510 eV", "whole_molecule": {"held_by": "4 bonds between its Hf and the face's W and 3 bonds between its Cl and the face's W", "shortest_distances_Å": {"its Hf to the face's W": 2.76, "its Cl to the face's W": 2.51}, "its_most_stretched_bond": "Hf–Cl, by 10%", "bader_charge_of_the_bound_molecule_e": -0.65, "binding_energy_eV": {"r²SCAN+rVV10": -3.09, "rev-vdW-DF2": -2.74, "optB88-vdW": -2.7, "spread": "0.39 eV (13%)"}, "vibrations": "calculated", "desorption": {"log10_prefactor_per_second_at_250_C": 17.4, "log10_rate_constant_per_second": {"r²SCAN+rVV10": [-18.1, -11.3, -6.7], "rev-vdW-DF2": [-14.0, -8.0, -3.9], "optB88-vdW": [-13.5, -7.6, -3.6], "spread": [4.6, 3.7, 3.1]}}}, "fastest_reaction_by_r²SCAN+rVV10_at_250_C": {"equation": "HfCl₄ → HfCl₃* + Cl*", "doubts": ["Some of these results are doubtful; see the notes after them."], "sort": "scission of its Hf–Cl bond", "lengths_at_its_top_Å": {"Hf–Cl, parting": 3.27}, "bader_charge_of_the_gas's_atoms_at_its_end_e": -1.16, "reaction_energy_eV": {"rev-vdW-DF2": -2.66, "optB88-vdW": -2.48}, "vibrations": "calculated", "log10_prefactor_per_second_at_250_C": 12.2, "notes_on_the_results": {"doubts": ["By r²SCAN+rVV10 at 250 °C its product mostly falls back, so its rate rests on the assumed further step, and would be higher if that is quicker, as when its parts move apart on the metal or one of them desorbs."]}}}, "SiO₂": {"cell": "1.45 nm², 101 atoms before the gas, 1×1 k-points and 540 eV", "whole_molecule": {"held_by": "2 bonds between its Hf and the face's O and 2 hydrogen bonds between its Cl and the face's H", "shortest_distances_Å": {"its Hf to the face's O": 2.32, "its Cl to the face's H": 2.36}, "its_most_stretched_bond": "Hf–Cl, by 6%", "bader_charge_of_the_bound_molecule_e": -0.04, "binding_energy_eV": {"r²SCAN+rVV10": -1.32, "rev-vdW-DF2": -1.03, "optB88-vdW": -1.28, "HSE06-D3(BJ)": -1.36, "ωB97M-V": -1.44, "spread": "0.41 eV (31%)"}, "vibrations": "calculated", "desorption": {"log10_prefactor_per_second_at_250_C": 17.4, "log10_rate_constant_per_second": {"r²SCAN+rVV10": [3.0, 5.7, 7.6], "rev-vdW-DF2": [6.4, 8.5, 9.9], "optB88-vdW": [3.5, 6.2, 8.0], "HSE06-D3(BJ)": [2.5, 5.4, 7.3], "ωB97M-V": [1.6, 4.6, 6.7], "spread": [4.8, 3.9, 3.2]}}}, "fastest_reaction_by_r²SCAN+rVV10_at_250_C": {"equation": "O–H* + HfCl₄ → O–HfCl₃* + HCl", "sort": "exchange of its Cl with the face's O–H", "lengths_at_its_top_Å": {"O–H, parting": 1.39, "H–Cl, forming": 1.43, "Hf–O, forming": 2.1}, "reaction_energy_with_the_by_product_in_the_gas_eV": {"r²SCAN+rVV10": -0.56, "rev-vdW-DF2": -0.43, "optB88-vdW": -0.59, "HSE06-D3(BJ)": -0.66, "ωB97M-V": -0.67, "spread": "0.24 eV (43%)"}, "desorption_barrier_of_the_by_product_eV": {"r²SCAN+rVV10": 0.5, "rev-vdW-DF2": 0.4, "optB88-vdW": 0.49, "HSE06-D3(BJ)": 0.43, "ωB97M-V": 0.49, "spread": "0.10 eV (20%)"}, "vibrations": "calculated", "log10_prefactor_per_second_at_250_C": 12.5}}}, "inhibitor_on_the_clean_surfaces": {"W(110)": {"cell": "1.13 nm², 64 atoms before the gas, 3×3 k-points and 510 eV", "whole_molecule": {"held_by": "2 bonds between its S and the face's W", "shortest_distances_Å": {"its S to the face's W": 2.43}, "bader_charge_of_the_bound_molecule_e": -0.19, "binding_energy_eV": {"r²SCAN+rVV10": -2.49, "rev-vdW-DF2": -2.16, "optB88-vdW": -2.11, "spread": "0.38 eV (15%)"}, "vibrations": "calculated", "desorption": {"log10_prefactor_per_second_at_250_C": 17.4, "log10_rate_constant_per_second": {"r²SCAN+rVV10": [-11.3, -5.8, -2.1], "rev-vdW-DF2": [-7.4, -2.7, 0.5], "optB88-vdW": [-6.8, -2.1, 1.0], "spread": [4.5, 3.7, 3.1]}}}, "fastest_reaction_by_r²SCAN+rVV10_at_250_C": {"equation": "Et₂S → C₄H₉S* + H*, by C–H scission", "doubts": ["Some of these results are doubtful; see the notes after them."], "sort": "scission of one of its C–H bonds", "lengths_at_its_top_Å": {"C–H, parting": 1.49}, "bader_charge_of_the_gas's_atoms_at_its_end_e": -1.18, "reaction_energy_eV": {"r²SCAN+rVV10": -3.24, "rev-vdW-DF2": -2.73, "optB88-vdW": -2.55, "spread": "0.69 eV (21%)"}, "vibrations": "calculated", "log10_prefactor_per_second_at_250_C": 12.2, "notes_on_the_results": {"doubts": ["Its reaction energy is that of a lower form of the product, to which no way was calculated."]}}, "other_reactions": [{"equation": "Et₂S → C₂H₅S* + C₂H₅*", "r²SCAN+rVV10": {"reaction_energy_eV": -3.75}}]}, "SiO₂": {"cell": "1.45 nm², 101 atoms before the gas, 1×1 k-points and 540 eV", "whole_molecule": {"held_by": "2 hydrogen bonds between its S and the face's H", "shortest_distances_Å": {"its S to the face's H": 2.28}, "bader_charge_of_the_bound_molecule_e": 0.1, "binding_energy_eV": {"r²SCAN+rVV10": -0.97, "rev-vdW-DF2": -0.97, "optB88-vdW": -1.18, "HSE06-D3(BJ)": -1.1, "ωB97M-V": -0.96, "spread": "0.22 eV (23%)"}, "vibrations": "calculated", "desorption": {"log10_prefactor_per_second_at_250_C": 16.0, "log10_rate_constant_per_second": {"r²SCAN+rVV10": [5.8, 7.8, 9.1], "rev-vdW-DF2": [5.9, 7.8, 9.1], "optB88-vdW": [3.4, 5.9, 7.5], "HSE06-D3(BJ)": [4.4, 6.6, 8.1], "ωB97M-V": [6.0, 7.9, 9.2], "spread": [2.6, 2.0, 1.7]}}}, "reactions": "None was found, of the sorts that are searched."}}, "inhibitor_layers": {"W(110)": {"form": "a layer of C₂H₅S and C₂H₅ from Et₂S, held by S–W bonds (Et₂S → C₂H₅S* + C₂H₅*)", "molecules_in_the_cell": 4, "molecules_per_nm2": 2.7, "height_Å": 5.3, "bonds_to_the_face_of_its_largest_fragment": {"S–W": {"for_each_molecule": 3.0, "mean_Å": 2.44}}, "share_of_the_face_hidden_from_above": 0.91, "widest_opening_from_above_Å": 0.9, "widest_opening_with_one_missing_Å": 3.6, "energy_of_adding_the_first_eV": {"r²SCAN+rVV10": -3.65, "rev-vdW-DF2": -3.19, "optB88-vdW": -3.03, "spread": "0.62 eV (17%)"}, "loss_by_heat": {"equation": "C₂H₅S* → C₂H₅* + S*", "doubts": ["Some of these results are doubtful; see the notes after them."], "reaction_energy_eV": {"r²SCAN+rVV10": -0.85, "rev-vdW-DF2": -0.72, "optB88-vdW": -0.67, "spread": "0.18 eV (21%)"}, "vibrations": "calculated and estimated", "log10_rate_of_crossing_its_top_per_molecule_per_second": {"r²SCAN+rVV10": [10.4, 10.9, 11.3], "rev-vdW-DF2": [10.4, 11.0, 11.3], "optB88-vdW": [9.9, 10.6, 11.0], "spread": [0.5, 0.4, 0.3]}, "notes_on_the_results": {"doubts": ["By r²SCAN+rVV10 at 250 °C its product mostly falls back, so its rate of crossing is an upper limit on its decomposing by this path.", "In C₂H₅S* → C₂H₅* + S* nothing was followed to the gas. Its products lie where the path ended, which may be far above their lowest places. So the molecule may decompose nearly as fast as it crosses that top.", "The layer is crowded, in that its weakest molecule gains 1.0 eV less than a lone one in r²SCAN+rVV10. Any one molecule's loss can relieve that, so a fast loss may only thin the layer."]}}, "loss_by_H₂O": {"equation": "C₂H₅S* + H₂O → C₂H₆S + OH*", "doubts": ["Some of these results are doubtful; see the notes after them."], "note": "In r²SCAN+rVV10 its top is crossed far faster than this, and the rate is set by the escape of what leaves.", "reaction_energy_with_the_by_product_adsorbed_eV": {"r²SCAN+rVV10": 0.02, "rev-vdW-DF2": 0.11, "optB88-vdW": 0.05, "spread": "0.09 eV"}, "reaction_energy_with_the_by_product_in_the_gas_eV": {"r²SCAN+rVV10": 1.75, "rev-vdW-DF2": 1.64, "optB88-vdW": 1.58, "spread": "0.17 eV (10%)"}, "the_same_with_the_product_settled_to_a_lower_form_which_the_rates_do_not_use_eV": {"r²SCAN+rVV10": 1.4, "rev-vdW-DF2": 1.27, "optB88-vdW": 1.23, "spread": "0.17 eV (12%)"}, "vibrations": "calculated", "notes_on_the_results": {"doubts": ["The layer is crowded, in that its weakest molecule gains 1.0 eV less than a lone one in r²SCAN+rVV10. Any one molecule's loss can relieve that, so a fast loss may only thin the layer."]}}}, "SiO₂": {"no_layer": "No layer was built, since by r²SCAN+rVV10 the whole molecule leaves within a second even at 100 °C, and no reaction that was found would leave a lasting product within an hour at 1 kPa and up to 400 °C."}}, "precursor_on_a_full_layer": {"W(110)": {"note": "These take the layer as given, though r²SCAN+rVV10 doesn't show it to stay at 150 or 250 or 350 °C.", "cell": "1.48 nm², with 144 atoms in the slab and its layer, 2×2 k-points and a cutoff of 510 eV", "whole_molecule": {"held_by": "no bond or hydrogen bond, going by distances", "shortest_distances_Å": {"its Cl to an inhibitor's H": 2.84}, "height_of_its_Hf_above_the_undisturbed_layer's_highest_heavy_atom_Å": 2.0, "bader_charge_of_the_bound_molecule_e": -0.06, "binding_energy_eV": {"r²SCAN+rVV10": -0.51, "rev-vdW-DF2": -0.45, "optB88-vdW": -0.63, "spread": "0.18 eV (35%)"}, "vibrations": "estimated", "desorption": {"log10_prefactor_per_second_at_250_C": 16.5, "log10_rate_constant_per_second": {"r²SCAN+rVV10": [11.7, 12.6, "at once"], "rev-vdW-DF2": [12.5, "at once", "at once"], "optB88-vdW": [10.3, 11.5, 12.3], "spread": [2.2, null, null]}}}}}, "precursor_on_a_layer_with_one_molecule_missing": {"W(110)": {"note": "These take the layer as given, though r²SCAN+rVV10 doesn't show it to stay at 150 or 250 or 350 °C.", "cell": "1.48 nm², with 129 atoms in the slab and its layer, 2×2 k-points and a cutoff of 510 eV", "not_searched": ["No further reaction was searched, since in the learned potential the precursor reacts freely with the face itself."], "whole_molecule": {"held_by": "bonding of its Hf to the face's W and bonding of its Cl to the face's W", "shortest_distances_Å": {"its Cl to the face's W": 2.55, "its Hf to the face's W": 2.87}, "height_of_its_Hf_above_the_undisturbed_layer's_highest_heavy_atom_Å": -1.6, "bader_charge_of_the_bound_molecule_e": -0.73, "binding_energy_eV": {"r²SCAN+rVV10": -2.4, "rev-vdW-DF2": -2.13, "optB88-vdW": -2.28, "spread": "0.27 eV (11%)"}, "vibrations": "estimated", "desorption": {"log10_prefactor_per_second_at_250_C": 18.3, "log10_rate_constant_per_second": {"r²SCAN+rVV10": [-9.5, -4.2, -0.6], "rev-vdW-DF2": [-6.4, -1.6, 1.6], "optB88-vdW": [-8.1, -3.0, 0.4], "spread": [3.1, 2.6, 2.2]}}}, "fastest_reaction_by_r²SCAN+rVV10_at_250_C": {"equation": "HfCl₄ → HfCl₃* + Cl*", "doubts": ["Some of these results are doubtful; see the notes after them."], "sort": "scission of its Hf–Cl bond", "lengths_at_its_top_Å": {"Hf–Cl, parting": 4.23}, "reaction_energy_eV": {"r²SCAN+rVV10": -2.08, "rev-vdW-DF2": -1.88, "optB88-vdW": -2.01, "spread": "0.20 eV (10%)"}, "vibrations": "from the clean face and estimated", "log10_prefactor_per_second_at_250_C": 13.1, "notes_on_the_results": {"doubts": ["By r²SCAN+rVV10 at 250 °C its product mostly falls back, so its rate rests on the assumed further step, and would be higher if that is quicker, as when its parts move apart on the metal or one of them desorbs."]}}}}, "comparison": {"about": "These are calculated steps on ideal slabs, and no forecast of whether or where a film grows, even where the methods agree. A rule that we built on such steps called 22 of 50 published cases of selective deposition rightly (44%), where always saying “no selectivity” gets 25. What follows comes from the same states as the rates above. The precursor's uptake is how often an empty site gains it for at least a second. Where the bound molecule stays that long, every collision is assumed to count, less any that a calculated saddle before that state turns back. Otherwise it's the collisions times the chance of its likeliest reaction that leaves its central atom there. It has a range where a product can fall back or carry that atom off, or where the whole molecule, if it ignored its neighbours, would fill most sites but leaves within a second, as the further step that uses that state up takes a second or no time. Where r²SCAN+rVV10 has a by-product leave within that second, its calculated exit is the further step, and gives no range. By our own criterion the inhibitor stays where a lone molecule takes the layer's form within 100 s at 100 Pa, and then can't return to the gas within a second. A form that loses an H to a metal, or an acidic one to a bare metallic nitride's N or a metal's adsorbed O (whose hop to the metal is assumed), stays instead unless it's over 0.2 eV uphill in free energy, with that H adsorbed or gone as H₂ at 0.1 Pa, and always where we lack the H's energy. The layer is then taken to be complete, unless heat removes one of its molecules, or takes one over the top of a scission on a metal (other than a β hydrogen's), within a second, which may only thin it, and the precursor then has no rate. Nor has it where a form that wouldn't last crosses such a top, or loses one of two fragments other than H, sooner than it returns to the gas. Otherwise, where no form stays the surface is taken to be clean, though a few molecules may still break there, and where only another form does, whose layer wasn't calculated, the precursor has no rate. A layer is full by our own cut-off on what a further molecule gains, and a missing molecule's site is as it was before the inhibitor came. Further bonds, cross-links and reactions of a molecule's leftover ligands are left out, and only a few sorts of loss were searched. A form that has given off a by-product is assumed not to return, though on a hydroxylated oxide it might, by taking a neighbouring OH's proton.", "the_inhibitor's_fate": {"W(110)": {"r²SCAN+rVV10": ["thins or decomposes", "thins or decomposes", "thins or decomposes"], "rev-vdW-DF2": ["thins or decomposes", "thins or decomposes", "thins or decomposes"], "optB88-vdW": ["thins or decomposes", "thins or decomposes", "thins or decomposes"]}, "SiO₂": {"r²SCAN+rVV10": ["doesn't stay", "doesn't stay", "doesn't stay"], "rev-vdW-DF2": ["doesn't stay", "doesn't stay", "doesn't stay"], "optB88-vdW": ["doesn't stay", "doesn't stay", "doesn't stay"], "HSE06-D3(BJ)": ["doesn't stay", "doesn't stay", "doesn't stay"], "ωB97M-V": ["doesn't stay", "doesn't stay", "doesn't stay"]}}, "log10_of_the_precursor's_uptake_on_W(110)_over_that_on_SiO₂": {"without the inhibitor": {"r²SCAN+rVV10": [0.0, 0.0, 0.0], "rev-vdW-DF2": [0.1, 0.4, 1.0], "optB88-vdW": [0.0, 0.0, 0.1], "spread": [0.1, 0.4, 1.0]}}, "at_250_C": {"the inhibitor": "By r²SCAN+rVV10, on W(110) the inhibitor thins or decomposes, and on SiO₂ it doesn't stay. On W(110) heat breaks up a better-held molecule of the layer in very roughly 10^-11 s (C₂H₅S* → C₂H₅* + S*, -0.9 eV), though its fragments may rejoin. What that leaves can differ from the calculated gap.", "without the inhibitor": "By r²SCAN+rVV10, on W(110) the precursor binds by 3.1 eV and stays, and is assumed to be taken up at every collision, which is an upper limit, as any barrier on its way in is left out. On SiO₂ the precursor is taken up by reacting (O–H* + HfCl₄ → O–HfCl₃* + HCl), at about 10^4 s⁻¹. Its calculated uptake is within tenfold on the two by all 3 methods. It's over 1 s⁻¹ on both by all 3 methods."}}}